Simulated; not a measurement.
{"formula": "La2Pd6Ga", "space_group": "P-3m1", "property": "plasma frequency and Fermi velocity", "method": {"name": "r²SCAN", "program": "The DFT code and BoltzTraP2 26.3.1", "known_error": "In our tests on 28 metals, its plasma frequencies missed the measured ones by 13% in the median and were mostly too high, most of all in the magnets Fe and FeSn, at 1.7 and 2.6 times the measured."}, "notes": ["BoltzTraP2 interpolated the bands from 165 irreducible k-points. The sums over the Fermi surface are at 300 K, without spin–orbit coupling. The plasma frequency is Drude's, unscreened. All electrons are taken to have one mean free path λ, which isn't calculated. Correlations that make electrons heavier are left out."], "values": {"plasma_frequency_eV": 3.89, "rms_fermi_velocity_1e5_m_per_s": 6.68, "resistivity_times_mean_free_path_1e-16_ohm_m2": 22.1, "lowest_plasma_frequency_eV": 3.36, "highest_plasma_frequency_eV": 4.77, "resistivity_times_mean_free_path_along_best_axis_1e-16_ohm_m2": 14.8, "resistivity_times_mean_free_path_along_worst_axis_1e-16_ohm_m2": 29.4}, "structure": {"cell": {"a": 5.772, "c": 5.937}, "sites": [["La", "2d", "1/3", "2/3", 0.1975], ["Pd", "6i", 0.1709, 0.8291, 0.6907], ["Ga", "1a", 0, 0, 0]], "relaxed_in": "r²SCAN", "starting_structure": "a calculated one from the Open Quantum Materials Database"}, "ground_state": {"method": "r²SCAN", "program": "dft", "energy_above_hull_meV_per_atom": 13, "magnetic_order": "none"}, "notes_on_the_results": {"notes": ["The plasma frequency is 3.36 eV in the ab plane and 4.77 along c, with a root mean square of 3.89. On their own k-mesh, these sums have 0.25 states per eV and atom at the Fermi level.", "The resistivity times λ is 29.4 × 10⁻¹⁶ Ω m² in the ab plane and 14.8 along c, with a harmonic mean of 22.1.", "The remaining notes are on the crystal's structure and ground state.", "The crystal lies 13 meV per atom above another structure of this formula, one built by analogy with a form of La₂Pd₆Be, in space group R-3m."]}, "run_times": {"this_property": ["r²SCAN single point with band energies (9 atoms, 336 k-points, bands at 62 k-points): 24 s on 4 vCPUs (AMD EPYC).", "r²SCAN single point with band energies, 2 runs (9 atoms, 336 k-points): 11 s (bands at 165 k-points) and 20 s (bands at 320 k-points) on 16 vCPUs (AMD EPYC).", "BoltzTraP2, band interpolation and Boltzmann transport, 2 runs (9 atoms, 5 bands): 6 s (165 irreducible k-points) and 7 s (62 irreducible k-points) on 4 vCPUs (AMD EPYC).", "Together these used 11 vCPU-minutes."]}}